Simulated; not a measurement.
{"formula": "La2IrPdP2", "space_group": "P-6m2", "property": "Bader charges", "method": {"name": "r²SCAN, with Bader's analysis of the density", "program": "our DFT code", "known_error": "In our tests on over 100 crystals, our DFT code's and VASP's mean charges of an element differed by 0.01 e in the median, and by about 0.3 e at most, in perchlorates, where our DFT code's match a calculation with all the electrons."}, "notes": ["Sites are numbered by element in the order of the structure's list, and are given only where an element's atoms differ by 0.05 e or more.", "A Bader charge is not an oxidation state: in a salt it's usually smaller, and in an alloy it also counts how the atoms share the space.", "Our own script averages the atoms' charges, and gives any maximum of the density on a bond between two like atoms of a non-metal or metalloid to those atoms.", "Electrons between the atoms, as in an electride, count as an atom's unless the density has a maximum there.", "The values leave out spin–orbit coupling."], "values": {"mean_charges_e": {"La": 1.65, "Ir": -0.98, "Pd": -0.59, "P": -0.86}, "charges_of_unlike_sites_e": {"P1": -0.97, "P2": -0.76}, "mean_basin_volumes_Å3": {"La": 20.7, "Ir": 23.1, "Pd": 20.6, "P": 20.4}}, "structure": {"cell": {"a": 4.175, "c": 8.342}, "sites": [["La", "2g", 0, 0, 0.2445], ["Ir", "1c", "1/3", "2/3", 0], ["Pd", "1f", "2/3", "1/3", 0.5], ["P", "1d", "1/3", "2/3", 0.5], ["P", "1e", "2/3", "1/3", 0]], "relaxed_in": "r²SCAN", "starting_structure": "a calculated one from the Open Quantum Materials Database"}, "ground_state": {"method": "r²SCAN", "program": "our DFT code", "energy_above_hull_meV_per_atom": 34, "magnetic_order": "none"}, "run_times": {"this_property": ["Our DFT code, r²SCAN single point with Bader charges (6 atoms, 864 k-points): 30 s on 4 vCPUs (Intel Xeon)."]}}